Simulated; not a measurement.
{"material": "amorphous Sn₇₁Zn₂₂Ga₇ oxide", "family": "amorphous oxide semiconductors", "design": {"base": "Sn", "second": "Zn", "second_percent": 22, "third": "Ga", "third_percent": 7, "fourth": null, "fourth_percent": 0}, "nominal_atomic_percent": {"Ga": 2.55, "O": 63.57, "Sn": 25.87, "Zn": 8.01}, "method": "One cell of this glass, which learned potentials quenched from the melt and DFT then relaxed. One cell's values scatter about the glass's. Springs kept the hot anions from pairing. So fast a quench leaves more disorder than a real glass has, and the composition may really crystallise or unmix. VASP then calculated the cells in r²SCAN+rVV10 at one k-point, without spin. A cell counts as relaxed if no force is over 0.15 eV/Å. A learned potential proposes how the ions follow a strain or a field, and directions in which it slides are pinned. That can leave one cell's modulus a fifth too high. The moduli are Voigt's averages, an upper bound. Neighbours are counted within 1.32 times the cation's usual distance to its three nearest anions, and their means are over the cations. The mean bond length averages each kind of bond's median. The formation energy is from the elements' crystals and molecules, whose runs had their own cutoff and k-meshes, with no correction. The electrons' responses are plain r²SCAN's. ε∞ is from our DFT code, by perturbation theory on a 3×3×3 mesh, with the cells as VASP had relaxed them. The ions' part of κ is VASP's, with Born charges from a finite field at one k-point. The spectrum is VASP's, of independent electrons on a 3×3×3 mesh, with the empty bands raised by HSE06's shift. Tauc's line is fitted where α is 30,000 to 200,000 per cm, and no gap is given where it ends well below the cells' lowest transitions. The index is at 633 nm, from our DFT code's ε∞, with that spectrum's dispersion.", "check_against_measurements": {"summary": "Against measurements on dense films and bulk glasses of oxides and oxynitrides, this method's mean error, and its root-mean-square error in a change, were: density 1% low and 5% (45 cases); Young's modulus 18% low and 21% (29 cases); index 1% high and 3% (34 cases); dielectric constant κ 3% low and 37% (76 cases); Tauc gap 13% low and 23% (31 cases, and 1 with no value). Over amorphous materials of all sorts, they were 1% high and 2% for 50 bond lengths, and 1% high and 13% for 53 coordination numbers. No formation energy or thermal conductivity was compared. Those cases had ε∞ from VASP's finite field at one k-point, so the index and κ with our DFT code's ε∞ haven't been compared with measurements.", "properties": {"density": {"bar": "met", "least_change_taken_as_resolved": "12%"}, "Young's modulus": {"bar": "missed, with an error in a change of 21% (23% among films), against a bar of 11% and 64% for predicting no change", "least_change_taken_as_resolved": "26%"}, "refractive index": {"bar": "missed, with an error in a change of 4.1% among films, against a bar of 3.5% and 19% for predicting no change", "least_change_taken_as_resolved": "7%"}, "dielectric constant κ": {"bar": "missed, with an error in a change of 37% (45% among films), against a bar of 15% and 90% for predicting no change", "least_change_taken_as_resolved": "57%"}, "mean bond length": {"bar": "missed, with an error in a change of 2.7% among films, against a bar of 2% and 22% for predicting no change", "least_change_taken_as_resolved": "4%"}, "mean coordination number": {"bar": "missed, with an error in a change of 13% (15% among films), against a bar of 10% and 69% for predicting no change", "least_change_taken_as_resolved": "17%"}}}, "atoms_in_the_cell": {"Ga": 4, "O": 64, "Sn": 25, "Zn": 8}, "density_g_per_cm3": 6.137, "youngs_modulus_gpa": 101.934, "mean_coordination": 5.324, "mean_bond_length_angstrom": 2.036, "formation_energy_ev_per_atom": -1.724, "static_dielectric_constant": 14.582, "refractive_index": 2.075, "bulk_modulus_gpa": 98.753, "shear_modulus_gpa": 38.38, "electronic_dielectric_constant": 4.103, "hse06_gap_between_levels_at_gamma_ev": 2.561, "failures": [], "structure_from_the_learned_potential": {"cubic_cell_side_angstrom": 10.994, "positions_angstrom": {"Ga": [[7.218, 9.439, 7.233], [7.396, 7.648, 10.032], [8.743, 10.364, 10.794], [3.937, 6.867, 10.552]], "O": [[7.051, 9.714, 0.253], [2.999, 2.66, 2.998], [10.739, 2.62, 9.734], [5.669, 3.448, 1.533], [7.461, 4.753, 3.442], [5.87, 7.072, 4.797], [4.411, 5.065, 10.723], [10.038, 6.372, 8.681], [9.802, 3.964, 7.07], [6.655, 10.541, 8.572], [1.357, 5.292, 10.492], [1.572, 4.413, 8.031], [7.213, 2.33, 5.213], [3.673, 2.435, 6.066], [5.488, 7.945, 10.164], [9.192, 6.315, 6.072], [5.181, 1.148, 9.847], [2.351, 1.923, 8.379], [1.902, 10.247, 0.73], [4.721, 4.888, 7.697], [8.788, 8.854, 6.624], [2.5, 7.92, 3.37], [6.123, 6.889, 1.98], [3.828, 10.774, 5.947], [10.977, 10.323, 7.461], [5.728, 8.303, 7.177], [5.094, 4.147, 4.409], [4.729, 9.846, 1.026], [2.83, 7.606, 0.835], [9.342, 0.675, 4.964], [5.467, 1.167, 3.717], [0.604, 6.446, 4.167], [10.549, 10.691, 10.07], [7.171, 4.777, 6.341], [8.597, 1.379, 7.634], [1.535, 1.433, 4.959], [9.773, 9.812, 1.244], [3.741, 10.113, 8.781], [3.413, 5.465, 2.471], [8.411, 1.184, 10.326], [0.595, 8.227, 9.479], [5.672, 2.034, 7.465], [6.558, 10.263, 5.65], [8.395, 7.142, 0.456], [10.02, 3.443, 4.296], [2.591, 2.593, 0.313], [7.831, 1.68, 2.706], [0.888, 4.564, 2.086], [4.851, 9.208, 3.434], [0.41, 9.366, 4.614], [7.757, 9.649, 3.137], [8.729, 6.94, 3.291], [8.831, 4.093, 1.166], [1.433, 4.207, 5.226], [0.027, 1.79, 6.831], [0.193, 1.841, 2.322], [3.113, 6.952, 8.902], [0.731, 7.404, 7.003], [7.48, 3.6, 9.2], [7.142, 6.222, 8.879], [2.679, 10.994, 3.019], [8.642, 8.914, 9.369], [3.4, 7.732, 5.94], [0.182, 7.686, 1.605]], "Sn": [[1.058, 3.203, 3.506], [7.411, 0.333, 4.195], [6.984, 1.575, 8.944], [5.265, 10.043, 10.067], [10.341, 0.972, 8.613], [1.194, 6.362, 8.789], [4.929, 8.969, 5.44], [3.134, 9.301, 2.09], [9.097, 2.519, 5.918], [3.773, 3.859, 1.354], [0.147, 0.033, 5.565], [1.553, 7.832, 5.198], [10.137, 8.417, 7.991], [7.963, 5.796, 1.772], [0.381, 9.13, 0.214], [1.573, 3.433, 9.828], [1.764, 2.924, 6.663], [1.569, 6.411, 2.265], [7.648, 6.232, 4.877], [8.554, 5.294, 7.822], [6.387, 2.999, 3.302], [3.566, 1.135, 4.371], [4.041, 0.835, 7.868], [5.438, 3.687, 6.308], [6.311, 8.903, 2.0]], "Zn": [[9.447, 2.682, 2.414], [10.622, 5.21, 5.299], [5.806, 4.764, 9.378], [4.435, 6.838, 7.488], [1.743, 1.04, 1.514], [4.9, 6.076, 3.465], [9.577, 8.51, 2.64], [8.964, 3.168, 10.536]]}}, "structure_relaxed_by_dft": {"cubic_cell_side_angstrom": 10.906, "positions_angstrom": {"Ga": [[7.345, 9.334, 7.191], [7.291, 7.594, 9.982], [8.589, 10.664, 0.412], [3.882, 6.752, 10.426]], "O": [[7.095, 9.557, 0.196], [2.965, 2.656, 3.115], [10.691, 2.386, 9.768], [5.48, 3.417, 1.489], [7.435, 4.834, 3.327], [5.95, 7.155, 4.579], [4.178, 4.912, 10.615], [9.989, 6.159, 8.671], [9.674, 4.122, 6.909], [6.658, 10.452, 8.519], [1.298, 5.178, 10.462], [1.533, 4.288, 7.996], [7.152, 2.412, 5.204], [3.658, 2.332, 6.033], [5.387, 7.877, 10.071], [8.966, 6.637, 6.289], [5.093, 1.123, 9.759], [2.315, 1.806, 8.336], [1.702, 10.093, 0.562], [4.678, 4.771, 7.639], [9.149, 9.45, 6.456], [2.4, 7.931, 3.252], [6.239, 6.886, 1.798], [3.819, 10.605, 5.837], [0.441, 10.249, 7.513], [5.814, 8.148, 7.058], [5.079, 4.194, 4.382], [4.69, 9.826, 0.954], [2.759, 7.534, 0.752], [9.251, 0.78, 4.841], [5.403, 1.217, 3.716], [0.597, 6.322, 4.099], [9.889, 10.316, 9.917], [7.099, 4.844, 6.295], [8.584, 1.356, 7.698], [1.449, 1.282, 4.97], [9.857, 9.926, 1.528], [3.741, 9.959, 8.587], [3.475, 5.536, 2.436], [8.113, 1.39, 10.63], [0.494, 8.115, 9.314], [5.689, 1.969, 7.403], [6.589, 10.15, 5.614], [8.591, 7.264, 0.324], [9.934, 3.508, 4.27], [2.545, 2.422, 0.342], [7.744, 1.756, 2.656], [1.207, 4.402, 2.011], [4.755, 9.176, 3.361], [0.302, 9.192, 4.516], [7.674, 9.758, 3.008], [8.767, 7.045, 3.36], [8.947, 4.254, 1.125], [1.45, 4.141, 5.239], [10.846, 1.813, 6.809], [0.102, 1.86, 2.282], [3.062, 6.864, 8.77], [0.728, 7.129, 6.835], [7.467, 3.531, 9.087], [6.963, 5.989, 9.1], [2.58, 0.018, 2.854], [8.228, 8.332, 8.568], [3.428, 7.604, 5.834], [0.096, 7.537, 1.587]], "Sn": [[1.006, 3.121, 3.547], [7.304, 0.425, 4.18], [6.947, 1.527, 8.95], [5.216, 9.945, 9.915], [10.352, 0.793, 8.562], [1.172, 6.22, 8.749], [4.959, 8.875, 5.373], [3.042, 9.256, 1.917], [9.048, 2.538, 5.914], [3.551, 3.806, 1.441], [10.843, 10.777, 5.633], [1.6, 7.718, 5.088], [10.032, 8.134, 7.713], [8.153, 5.982, 1.735], [0.12, 8.947, 0.16], [1.582, 3.316, 9.781], [1.742, 2.794, 6.621], [1.587, 6.344, 2.179], [7.649, 6.226, 4.858], [8.357, 5.27, 7.89], [6.303, 3.068, 3.21], [3.476, 1.038, 4.298], [4.027, 0.797, 7.734], [5.434, 3.605, 6.24], [6.24, 8.883, 1.986]], "Zn": [[9.326, 2.815, 2.42], [10.622, 5.248, 5.483], [5.653, 4.563, 9.404], [4.467, 6.739, 7.427], [1.515, 0.946, 1.401], [5.005, 6.047, 3.35], [9.861, 8.616, 3.013], [8.932, 3.202, 10.472]]}}, "run_times": ["r²SCAN response to a field in our DFT code, 4 runs (99 to 101 atoms): 29 to 33 s each on one H100."]}